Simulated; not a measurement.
{"formula": "Pd6Zn2Si", "space_group": "P-62m", "property": "band gap", "method": {"name": "HSE06, without phonons or spin–orbit coupling", "program": "dft", "known_error": "In our tests HSE06 closed several narrow gaps, of up to 0.3 eV, and an optical one of 0.75 eV. A zero can also be false where the real crystal has a lower symmetry."}, "values": {"band_gap_eV": 0.0}, "structure": {"cell": {"a": 7.084, "c": 2.96}, "sites": [["Pd", "3f", 0.2638, 0, 0], ["Pd", "3g", 0.6123, 0, 0.5], ["Zn", "2c", "1/3", "2/3", 0], ["Si", "1b", 0, 0, 0.5]], "relaxed_in": "r²SCAN", "starting_structure": "a calculated one from the Alexandria database"}, "ground_state": {"method": "r²SCAN", "program": "dft", "energy_above_hull_meV_per_atom": 41, "band_gap_eV": 0.0, "magnetic_order": "none"}, "run_times": {"this_property": ["HSE06 single point with band energies (9 atoms, 144 k-points, bands at 10 k-points): 58 s on 16 vCPUs (AMD EPYC)."]}}